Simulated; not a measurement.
{"formula": "Sr2Ag3Sn6", "space_group": "P-62m", "property": "Mössbauer parameters", "of": {"nucleus": "119Sn"}, "method": {"name": "r²SCAN", "program": "dft", "known_error": "In our tests its isomer shifts missed 27 measured ones by 0.12 mm/s on average, and its splittings were typically a quarter off, and too large for tin(II)."}, "notes": ["The parameters are for atoms at rest. Velocities are for the γ ray of 23.87 keV. The splitting has the sign of eQVzz, for the excited level's tabulated quadrupole moment Q of −132 mb (Stone, IAEA, INDC(NDS)-0833, 2021). A site's number counts its element's sites in the structure's order.", "The isomer shift is against CaSnO₃ or SnO₂, from the density at the nucleus by a straight line that is fitted to the measured shifts of 27 sites. How well it ranks similar crystals hasn't been tested.", "Spin–orbit coupling is left out, which can move the gradients at and beside Sn. In our tests it moved some heavy elements' by next to nothing, and Bi's in Bi₂Se₃ by over half.", "The remaining notes are on the crystal's structure and ground state.", "r²SCAN puts grey tin, the reference for Sn, about 0.1 eV per atom too far below white tin, the metal (against the real difference in Mehl et al., arXiv:2010.07168). So a metal's formation energy can be about 0.1 eV too high for each Sn atom, as our fit to measured intermetallics also finds, with a wide scatter. That changes its energy above the hull only where elemental Sn is a competing phase."], "values": {"sites": {"Sn1": {"isomer_shift_mm_per_s": 2.4, "quadrupole_splitting_mm_per_s": -0.37, "Vzz_1e21_V_per_m2": 4.49, "asymmetry": 0.2, "Vzz_axis": "at right angles to c"}, "Sn2": {"isomer_shift_mm_per_s": 2.22, "quadrupole_splitting_mm_per_s": -0.88, "Vzz_1e21_V_per_m2": 10.4, "asymmetry": 0.3, "Vzz_axis": "along c"}}, "mean_isomer_shift_mm_per_s": 2.31}, "structure": {"cell": {"a": 8.464, "c": 4.846}, "sites": [["Sr", "2c", "1/3", "2/3", 0], ["Ag", "3g", 0.3603, 0, 0.5], ["Sn", "3f", 0.2041, 0, 0], ["Sn", "3g", 0.6813, 0, 0.5]], "relaxed_in": "r²SCAN", "starting_structure": "a calculated one from the Alexandria database"}, "ground_state": {"method": "r²SCAN", "program": "dft", "energy_above_hull_meV_per_atom": 100, "magnetic_order": "none"}, "notes_on_the_results": {"notes": ["By Löwdin's projections, Sn1's valence shell holds 1.52 s and 2.60 p electrons, of which the p orbital along the axis of Vzz holds 0.82 electrons, and the two across it 0.89 each on average; Sn2's valence shell holds 1.55 s and 2.90 p electrons, of which the p orbital along the axis of Vzz holds 0.85 electrons, and the two across it 1.03 each on average. These counts move charge from anions to cations, so they compare only between sites with like neighbours, and to about 0.03 electron. In our tests an imbalance of under 0.2 electron followed the gradient poorly. In a few test crystals an s electron was worth about +3.6 mm/s of shift, and a p electron −0.4."]}, "run_times": {"this_property": ["r²SCAN single point with electric field gradients (11 atoms, 832 k-points): 13 s on 16 vCPUs (AMD EPYC).", "r²SCAN single point with electric field gradients (11 atoms, 360 k-points): 46 s on 4 vCPUs (Intel Xeon).", "r²SCAN single point (11 atoms, 360 k-points): 38 s on 4 vCPUs (AMD EPYC).", "Together these used 9.1 vCPU-minutes."]}}